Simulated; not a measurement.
{"formula": "NaZn2GaCl6", "space_group": "C2/c", "property": "relaxed structure and formation energy", "method": {"name": "r²SCAN+rVV10", "program": "dft"}, "notes": ["A learned potential took the relaxation's first steps, and DFT finished it. No distortion of lower symmetry was looked for, except any that an order of spins or orbitals brings, so the crystal may be unstable against one.", "The hull is built from a list of measured and predicted phases of these elements, in the same method. Most of those were relaxed by a learned potential and then loosely by DFT, which in a few left the potential's cell as it was.", "A label such as Cl1 counts that element's sites, in the structure's order.", "The formation energy is relative to bcc Na, hcp Zn, α-Ga and Cl₂ molecules.", "Our list of phases has no other structure of this formula, so none was compared.", "The gap of a halide in r²SCAN+rVV10 is typically 25 to 35% too narrow, by our tests."], "values": {"formation_energy_eV_per_atom": -1.411, "energy_above_hull_meV_per_atom": 74, "cohesive_energy_eV_per_atom": 2.95, "band_gap_eV": 3.65, "gap_is_direct": true, "least_direct_gap_eV": 3.65, "density_g_per_cm3": 2.82, "volume_Å3_per_atom": 25.65, "magnetic_order": "none", "dimensions_of_bonding": 3, "is_polar": false, "nearest_neighbours_Å": {"Zn–Cl": 2.22, "Na–Cl": 2.72, "Ga–Cl": 2.82}, "neighbours": {"Na": "6 Cl (2 at 2.72, 2 at 2.83 and 2 at 2.84 Å) [NaCl₆ octahedron, angles 79 to 98°]", "Zn": "4 Cl (1 at 2.22, 1 at 2.23 and 2 at 2.32 Å) [ZnCl₄ tetrahedron, angles 104 to 112°]", "Ga": "6 Cl (2 at 2.82, 2 at 2.95 and 2 at 3.08 Å) [GaCl₆ octahedron, angles 72 to 103°]", "Cl1": "1 Zn at 2.22 Å, 1 Na at 2.72 Å and 1 Ga at 2.82 Å", "Cl2": "1 Zn at 2.23 Å, 1 Na at 2.84 Å and 2 Ga at 2.95 and 3.08 Å", "Cl3": "2 Zn at 2.32 Å (116° apart) and 1 Na at 2.83 Å"}, "shortest_distances_of_other_pairs_Å": {"Zn–Zn": 3.94, "Na–Ga": 3.99}, "lowest_mixture_of_other_formulas": [{"formula": "ZnCl2", "space_group": "P4_2/nmc", "share_of_atoms": 0.525, "formation_energy_eV_per_atom": -1.424, "structure_is_from": "the Materials Project"}, {"formula": "NaGaCl3", "space_group": "P2_1/m", "share_of_atoms": 0.25, "formation_energy_eV_per_atom": -1.655, "structure_is_by_analogy": true}, {"formula": "Na2ZnCl4", "space_group": "Pnma", "share_of_atoms": 0.175, "formation_energy_eV_per_atom": -1.849, "structure_is_from": "the Materials Project"}, {"formula": "Ga", "share_of_atoms": 0.05}], "energy_above_that_mixture_meV_per_atom": 74}, "structure": {"cell": {"a": 12.845, "b": 12.348, "c": 6.537, "beta": 98.25}, "sites": [["Na", "4e", 0, 0.2183, 0.25], ["Zn", "8f", 0.1973, 0.089, 0.7916], ["Ga", "4e", 0, 0.5968, 0.25], ["Cl", "8f", 0.1219, 0.2318, 0.6246], ["Cl", "8f", 0.1278, 0.3951, 0.1622], ["Cl", "8f", 0.1407, 0.0674, 0.1111]], "relaxed_in": "r²SCAN+rVV10", "before_relaxation": {"source": "a calculated one from the Alexandria database", "space_group": "C2/c", "cell": {"a": 13.16, "b": 12.677, "c": 6.765, "beta": 99.79}, "sites": [["Na", "4e", 0, 0.2147, 0.25], ["Zn", "8f", 0.2008, 0.087, 0.7825], ["Ga", "4e", 0, 0.6006, 0.25], ["Cl", "8f", 0.1215, 0.2283, 0.6236], ["Cl", "8f", 0.1253, 0.3994, 0.1637], ["Cl", "8f", 0.1441, 0.0644, 0.0933]]}}, "notes_on_the_results": {"notes": ["Through its 6 Cl, Na shares edges with 3 Ga, and corners with 8 Zn. Through its 4 Cl, Zn shares corners with 4 Na, 2 Zn (Zn–Cl–Zn 116°) and 3 Ga. Through its 6 Cl, Ga shares edges with 3 Na and 2 Ga, and corners with 6 Zn.", "No moments survive from a start with parallel spins.", "The band gap is direct, at a point near k = (0.76, 0, 0.31). Here k is in the reciprocal axes of the conventional cell."], "on_the_method": {"known_error": "On compounds with a large volume per atom in our tests, it missed measured formation enthalpies by 0.06 eV per atom and volumes by 1.7% on average. Its competing phases and elements may have used any of our builds. Put on one zero, their energies agreed within 0.13 meV per atom in nine of ten, but about one magnetic run in fifty ended in another state."}}, "run_times": {"relaxation_and_ground_state": ["The learned potential PET-MAD, first guess at the structure, which DFT may not use (20 atoms): 11 s on 4 vCPUs (Intel Xeon).", "r²SCAN+rVV10 single point (20 atoms, 24 k-points, spin-polarised): 8 s on 16 vCPUs (AMD EPYC).", "r²SCAN+rVV10 relaxation, 2 runs (20 atoms): 26 s (75 k-points, 2 steps) and 35 s (24 k-points, 9 steps) on 16 vCPUs (Intel Xeon).", "r²SCAN+rVV10 single point with band energies, 3 runs (20 atoms, 24 k-points): from 4 s (bands at 20 k-points) to 20 s (bands at 15 k-points) on 16 vCPUs, summing to 44 s.", "Together these used 31 vCPU-minutes."]}}